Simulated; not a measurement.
{"formula": "Cs2IrOCl5", "space_group": "Cmcm", "property": "relaxed structure and formation energy", "method": {"name": "r²SCAN+rVV10", "program": "The DFT code, and the DFT code for spin–orbit coupling, in r²SCAN's locally collinear form", "known_error": "On compounds with a large volume per atom in our tests, it missed measured formation enthalpies by 0.06 eV per atom and volumes by 1.7% on average. Its competing phases and elements may have used one too. Put on one zero, their energies agreed within 0.13 meV per atom in nine of ten, but about one magnetic run in fifty ended in another state."}, "notes": ["The values with spin–orbit coupling rest on a further run, with no atom moved and the spins started along c. All the others leave it out.", "The hull is built from a list of measured and predicted phases of these elements, in the same method. Most of those were relaxed by a learned potential and then loosely by DFT, which in a few left the potential's cell as it was.", "In our tests the cohesive energies of 22 transition metals missed by 0.4 eV per atom on average, and a compound carries its elements' errors in proportion.", "A label such as Cs1 counts that element's sites, in the structure's order.", "The formation energy is relative to bcc Cs, fcc Ir, O₂ molecules and Cl₂ molecules.", "Our list of phases has no other structure of this formula, so none was compared.", "Its gap is called direct or indirect in the zone of the magnetic cell, which is twice as large as the crystal's primitive cell and folds its bands.", "Without a U, the gap in r²SCAN+rVV10 of a compound with moments on an open d shell can be several times too narrow.", "The magnetic orders were compared without spin–orbit coupling, which is strong on Ir, and can change which is lowest.", "r²SCAN+rVV10 can choose the wrong magnetic order, or give one to a crystal that really has none."], "caution": "Some of these results are doubtful; see the notes after them.", "values": {"formation_energy_eV_per_atom": -1.475, "energy_above_hull_meV_per_atom": 34, "cohesive_energy_eV_per_atom": 3.54, "band_gap_eV": 1.62, "gap_is_direct": true, "least_direct_gap_eV": 1.62, "density_g_per_cm3": 4.39, "volume_Å3_per_atom": 27.36, "magnetic_order": "antiferromagnetic", "kind_of_order_is_decided_in_this_method": true, "net_moment_μB_per_formula_unit": 0.0, "formation_energy_with_spin_orbit_eV_per_atom": -1.481, "band_gap_with_spin_orbit_eV": 1.54, "dimensions_of_bonding": 3, "is_polar": false, "nearest_neighbours_Å": {"Ir–O": 1.78, "Ir–Cl": 2.35, "Cs–Cl": 3.43}, "neighbours": {"Cs1": "9 Cl (1 at 3.43, 4 at 3.48 and 4 at 3.50 Å) and 2 O at 3.58 Å", "Cs2": "10 Cl (2 at 3.55, 4 at 3.56 and 4 at 3.59 Å) and 1 O at 3.70 Å [2 more Cl at 4.30 Å]", "Ir": "1 O at 1.78 Å and 5 Cl (4 at 2.35 and 1 at 2.41 Å) [IrOCl₅ octahedron]", "O": "1 Ir at 1.78 Å and 3 Cs (2 at 3.58 and 1 at 3.70 Å)", "Cl1": "1 Ir at 2.41 Å and 3 Cs (1 at 3.43 and 2 at 3.55 Å)", "Cl2": "1 Ir at 2.35 Å and 4 Cs at 3.48 to 3.59 Å"}, "lowest_mixture_of_other_formulas": [{"formula": "Cs2IrCl6", "space_group": "Fm-3m", "share_of_atoms": 0.75, "formation_energy_eV_per_atom": -1.55, "structure_is_from": "the Materials Project"}, {"formula": "CsCl", "space_group": "Pm-3m", "share_of_atoms": 0.111, "formation_energy_eV_per_atom": -2.341, "structure_is_from": "the Materials Project"}, {"formula": "IrO2", "space_group": "P4_2/mnm", "share_of_atoms": 0.083, "formation_energy_eV_per_atom": -0.987, "structure_is_from": "the Materials Project"}, {"formula": "O2", "space_group": "C2/m", "share_of_atoms": 0.056, "formation_energy_eV_per_atom": -0.068, "structure_is_from": "the Materials Project"}], "energy_above_that_mixture_meV_per_atom": 34}, "structure": {"cell": {"a": 7.086, "b": 16.304, "c": 8.526}, "sites": [["Cs", "4c", 0, 0.0316, 0.25], ["Cs", "4c", 0, 0.7255, 0.25], ["Ir", "4c", 0, 0.3896, 0.25], ["O", "4c", 0, 0.4987, 0.25], ["Cl", "4c", 0, 0.2419, 0.25], ["Cl", "16h", 0.2351, 0.3832, 0.0554]], "relaxed_in": "r²SCAN+rVV10", "before_relaxation": {"source": "a calculated one from the Materials Project", "space_group": "Cmcm", "cell": {"a": 7.192, "b": 17.949, "c": 8.724}, "sites": [["Cs", "4c", 0, 0.0283, 0.25], ["Cs", "4c", 0, 0.741, 0.25], ["Ir", "4c", 0, 0.3903, 0.25], ["O", "4c", 0, 0.491, 0.25], ["Cl", "4c", 0, 0.2559, 0.25], ["Cl", "16h", 0.2334, 0.3852, 0.0578]]}}, "notes_on_the_results": {"notes": ["DFT reaches this structure both by itself and after a learned potential has taken the relaxation's first steps. No distortion of lower symmetry was looked for, except any that an order of spins or orbitals brings, so the crystal may be unstable against one.", "By the formula's charges, its Ir has four 5d electrons, and in an octahedron spin–orbit coupling usually leaves such an ion with no moment (J = 0). So the real crystal may well have no moments on Ir, and no order of them. In our tests K₂OsBr₆ and Ba₂YIrO₆ kept their moments even with the coupling, though both are really non-magnetic (Warzanowski et al., doi:10.1103/PhysRevB.108.125120, 2023; and Hammerath et al., arXiv:1707.06027, 2017).", "The two runs' gaps are 1.55 eV with the coupling and 1.64 eV without it, and the gap that is given adds that change to the ground state's own.", "With spin–orbit coupling, Ir's spin density can point many ways within each atom, and r²SCAN has no unique form for that. The run with it takes the locally collinear form, which follows the spin's direction at each point. The gap and Ir's spin can depend strongly on that choice, and on the code. The projected form, which is the DFT code's default and takes only the spin along one axis, tends to give narrower gaps, and the multicollinear form wider ones. None is known to be the most accurate. We haven't tested this form's energies or densities of states against another code."]}, "run_times": {"relaxation_and_ground_state": ["r²SCAN+rVV10 single point, 5 runs (18 atoms, 24 k-points): from 12 s (light settings) to 26 s (spin-polarised) on 4 vCPUs (AMD EPYC), summing to 1.8 min.", "r²SCAN+rVV10 single point, 16 runs (spin-polarised): from 9 s (18 atoms, 36 k-points, light settings) to 48 s (36 atoms, 72 k-points) on 16 vCPUs (AMD EPYC), summing to 4.8 min.", "r²SCAN+rVV10 relaxation, 3 runs (18 atoms, spin-polarised): from 9 s (3×3×3 k-mesh, 2 steps) to 17 s (24 k-points, 6 steps) on 16 vCPUs (AMD EPYC), summing to 42 s.", "r²SCAN+rVV10 single point with band energies, 2 runs (36 atoms, 72 k-points, spin-polarised): 86 s (bands at 44 k-points) and 91 s (bands at 40 k-points) on 16 vCPUs (AMD EPYC).", "r²SCAN+rVV10 single point with band energies (36 atoms, 8 k-points, bands at 14 k-points, spin-polarised): 53 s on 16 vCPUs (Intel Xeon).", "r²SCAN+rVV10+SOC single point with band energies (36 atoms, 8 k-points, bands at 14 k-points, with a search for the band edges over many further k-points): 2.2 min on 16 vCPUs (Intel Xeon).", "Together these used 3.2 vCPU-hours."]}}